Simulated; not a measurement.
{"formula": "Sr2YCu2AlO7", "space_group": "Ima2", "property": "infrared spectrum", "method": {"name": "r²SCAN, from the harmonic vibrations at Γ and the Born charges, with those charges from Berry phases, and with the electronic permittivity in HSE06", "program": "dft", "known_error": "In our tests of r²SCAN on 200 measured infrared and Raman lines of 41 crystals, half of the frequencies were within 1.6% and nine in ten within 7%, soft ones worst, but no intensity was compared with a measurement; none of those tests was on a magnet."}, "notes": ["In our tests HSE06's electronic permittivity was 5% below the measured one in MnO, and 7 to 25% below PBEsol+U's in four oxides.", "By symmetry, the optical modes are 18A2, seen in Raman spectra alone; and 19A1 + 18B1 + 20B2, seen in both Raman and infrared spectra.", "Only a few kinds of bond are examined in naming a mode's motion, so it may also stretch others.", "The lines are at their harmonic, transverse frequencies. Stability away from Γ wasn't calculated. Intensities are areas, averaged over directions and for a mole of the formula as it's written. A relative one has the largest as 100, and is null where symmetry forbids the line. Brackets give the direction of the field that is absorbed. Only the main shares of the kinetic energy are given.", "The remaining notes are on the crystal's structure and ground state.", "A non-collinear magnetic order, of which none was calculated, may be lower.", "r²SCAN can choose the wrong magnetic order, or give one to a crystal that really has none."], "caution": "Some of these results are doubtful; see the notes after them.", "values": {"infrared_active_lines": 57, "strongest_line_cm-1": 812, "its_intensity_km_per_mol": 977, "total_intensity_km_per_mol": 8342, "highest_polar_longitudinal_frequency_cm-1": 875, "lines": [{"frequency_cm-1": 76, "symmetry": "B1 (∥ a)", "relative_intensity": 0, "raman_active": true, "kinetic_energy": "Sr 81%"}, {"frequency_cm-1": 81, "symmetry": "A1 (∥ c)", "relative_intensity": 2, "raman_active": true, "kinetic_energy": "O 97%"}, {"frequency_cm-1": 84, "symmetry": "A2", "relative_intensity": null, "raman_active": true, "kinetic_energy": "Sr 65%, O 19%"}, {"frequency_cm-1": 85, "symmetry": "B2 (∥ b)", "relative_intensity": 0, "raman_active": true, "kinetic_energy": "Sr 36%, Y 34%"}, {"frequency_cm-1": 90, "symmetry": "A1 (∥ c)", "relative_intensity": 0, "raman_active": true, "kinetic_energy": "Y 30%, Sr 29%, O 21%"}, {"frequency_cm-1": 115, "symmetry": "A1 (∥ c)", "relative_intensity": 15, "raman_active": true, "kinetic_energy": "Sr 53%, O 31%"}, {"frequency_cm-1": 117, "symmetry": "B1 (∥ a)", "relative_intensity": 0, "raman_active": true, "kinetic_energy": "Cu 49%, Sr 30%"}, {"frequency_cm-1": 121, "symmetry": "A2", "relative_intensity": null, "raman_active": true, "kinetic_energy": "Sr 61%, Cu 20%, O 17%"}, {"frequency_cm-1": 121, "symmetry": "B2 (∥ b)", "relative_intensity": 0, "raman_active": true, "kinetic_energy": "Sr 77%, Y 18%"}, {"frequency_cm-1": 124, "symmetry": "A2", "relative_intensity": null, "raman_active": true, "kinetic_energy": "Sr 70%, Cu 16%"}, {"frequency_cm-1": 130, "symmetry": "A1 (∥ c)", "relative_intensity": 4, "raman_active": true, "kinetic_energy": "Cu 74%"}, {"frequency_cm-1": 130, "symmetry": "B2 (∥ b)", "relative_intensity": 0, "raman_active": true, "kinetic_energy": "Sr 74%, Y 15%"}, {"frequency_cm-1": 138, "symmetry": "A2", "relative_intensity": null, "raman_active": true, "kinetic_energy": "Cu 47%, Sr 41%"}, {"frequency_cm-1": 138, "symmetry": "A1 (∥ c)", "relative_intensity": 7, "raman_active": true, "kinetic_energy": "Sr 49%, Cu 24%, O 21%"}, {"frequency_cm-1": 142, "symmetry": "B1 (∥ a)", "relative_intensity": 0, "raman_active": true, "kinetic_energy": "Cu 53%, O 27%, Sr 17%"}, {"frequency_cm-1": 146, "symmetry": "A2", "relative_intensity": null, "raman_active": true, "kinetic_energy": "Cu 45%, Sr 33%, O 20%"}, {"frequency_cm-1": 150, "symmetry": "B2 (∥ b)", "relative_intensity": 1, "raman_active": true, "kinetic_energy": "Cu 93%"}, {"frequency_cm-1": 155, "symmetry": "B1 (∥ a)", "relative_intensity": 0, "raman_active": true, "kinetic_energy": "Sr 94%"}, {"frequency_cm-1": 165, "symmetry": "B2 (∥ b)", "relative_intensity": 21, "raman_active": true, "kinetic_energy": "Y 44%, Cu 28%"}, {"frequency_cm-1": 167, "symmetry": "A2", "relative_intensity": null, "raman_active": true, "kinetic_energy": "Y 64%, O 20%"}, {"frequency_cm-1": 167, "symmetry": "B1 (∥ a)", "relative_intensity": 1, "raman_active": true, "kinetic_energy": "Y 81%, Cu 16%"}, {"frequency_cm-1": 174, "symmetry": "A2", "relative_intensity": null, "raman_active": true, "kinetic_energy": "O 41%, Cu 27%"}, {"frequency_cm-1": 177, "symmetry": "A1 (∥ c)", "relative_intensity": 4, "raman_active": true, "kinetic_energy": "Sr 71%, O 25%"}, {"frequency_cm-1": 181, "symmetry": "A1 (∥ c)", "relative_intensity": 28, "raman_active": true, "kinetic_energy": "Y 46%, Cu 34%, O 15%"}, {"frequency_cm-1": 182, "symmetry": "B1 (∥ a)", "relative_intensity": 33, "raman_active": true, "kinetic_energy": "O 80%"}, {"frequency_cm-1": 184, "symmetry": "B2 (∥ b)", "relative_intensity": 0, "raman_active": true, "kinetic_energy": "Y 60%, Sr 19%"}, {"frequency_cm-1": 189, "symmetry": "B1 (∥ a)", "relative_intensity": 0, "raman_active": true, "kinetic_energy": "O 87%"}, {"frequency_cm-1": 193, "symmetry": "A2", "relative_intensity": null, "raman_active": true, "kinetic_energy": "O 86%"}, {"frequency_cm-1": 204, "symmetry": "B2 (∥ b)", "relative_intensity": 32, "raman_active": true, "kinetic_energy": "O 40%, Sr 34%, Al 17%"}, {"frequency_cm-1": 208, "symmetry": "B2 (∥ b)", "relative_intensity": 1, "raman_active": true, "kinetic_energy": "O 86%"}, {"frequency_cm-1": 215, "symmetry": "B1 (∥ a)", "relative_intensity": 5, "raman_active": true, "kinetic_energy": "Y 43%, O 28%, Cu 22%"}, {"frequency_cm-1": 229, "symmetry": "A1 (∥ c)", "relative_intensity": 0, "raman_active": true, "kinetic_energy": "O 56%, Sr 38%"}, {"frequency_cm-1": 240, "symmetry": "B1 (∥ a)", "relative_intensity": 53, "raman_active": true, "kinetic_energy": "O 66%, Sr 20%"}, {"frequency_cm-1": 240, "symmetry": "A1 (∥ c)", "relative_intensity": 0, "raman_active": true, "kinetic_energy": "O 93%"}, {"frequency_cm-1": 245, "symmetry": "A2", "relative_intensity": null, "raman_active": true, "kinetic_energy": "O 87%"}, {"frequency_cm-1": 247, "symmetry": "B2 (∥ b)", "relative_intensity": 0, "raman_active": true, "kinetic_energy": "O 91%"}, {"frequency_cm-1": 271, "symmetry": "B1 (∥ a)", "relative_intensity": 4, "raman_active": true, "kinetic_energy": "O 93%"}, {"frequency_cm-1": 301, "symmetry": "A1 (∥ c)", "relative_intensity": 2, "raman_active": true, "kinetic_energy": "O 54%, Cu 32%"}, {"frequency_cm-1": 306, "symmetry": "B2 (∥ b)", "relative_intensity": 0, "raman_active": true, "kinetic_energy": "Cu 96%"}, {"frequency_cm-1": 308, "symmetry": "A2", "relative_intensity": null, "raman_active": true, "kinetic_energy": "O 74%, Cu 19%"}, {"frequency_cm-1": 309, "symmetry": "A1 (∥ c)", "relative_intensity": 4, "raman_active": true, "kinetic_energy": "Cu 65%, O 26%"}, {"frequency_cm-1": 309, "symmetry": "B1 (∥ a)", "relative_intensity": 5, "raman_active": true, "kinetic_energy": "O 78%, Cu 16%"}, {"frequency_cm-1": 322, "symmetry": "B2 (∥ b)", "relative_intensity": 18, "raman_active": true, "kinetic_energy": "O 79%, Al 18%"}, {"frequency_cm-1": 329, "symmetry": "A2", "relative_intensity": null, "raman_active": true, "kinetic_energy": "Cu 65%, O 27%"}, {"frequency_cm-1": 330, "symmetry": "B1 (∥ a)", "relative_intensity": 0, "raman_active": true, "kinetic_energy": "Cu 67%, O 21%"}, {"frequency_cm-1": 333, "symmetry": "B2 (∥ b)", "relative_intensity": 2, "raman_active": true, "kinetic_energy": "O 98%"}, {"frequency_cm-1": 334, "symmetry": "A1 (∥ c)", "relative_intensity": 66, "raman_active": true, "kinetic_energy": "O 84%, Cu 15%"}, {"frequency_cm-1": 353, "symmetry": "B2 (∥ b)", "relative_intensity": 78, "raman_active": true, "kinetic_energy": "O 82%, Cu 17%"}, {"frequency_cm-1": 361, "symmetry": "B1 (∥ a)", "relative_intensity": 9, "raman_active": true, "kinetic_energy": "O 82%"}, {"frequency_cm-1": 370, "symmetry": "A2", "relative_intensity": null, "raman_active": true, "kinetic_energy": "O 61%, Al 37%"}, {"frequency_cm-1": 377, "symmetry": "B1 (∥ a)", "relative_intensity": 33, "raman_active": true, "kinetic_energy": "O 67%, Y 17%"}, {"frequency_cm-1": 379, "symmetry": "A2", "relative_intensity": null, "raman_active": true, "kinetic_energy": "O 86%"}, {"frequency_cm-1": 416, "symmetry": "A2", "relative_intensity": null, "raman_active": true, "kinetic_energy": "O 99%"}, {"frequency_cm-1": 418, "symmetry": "A1 (∥ c)", "relative_intensity": 19, "raman_active": true, "kinetic_energy": "O 63%, Al 36%"}, {"frequency_cm-1": 433, "symmetry": "B2 (∥ b)", "relative_intensity": 6, "raman_active": true, "kinetic_energy": "O 95%"}, {"frequency_cm-1": 438, "symmetry": "A1 (∥ c)", "relative_intensity": 0, "raman_active": true, "kinetic_energy": "O 96%"}, {"frequency_cm-1": 447, "symmetry": "A1 (∥ c)", "relative_intensity": 0, "raman_active": true, "kinetic_energy": "O 100%"}, {"frequency_cm-1": 449, "symmetry": "B2 (∥ b)", "relative_intensity": 0, "raman_active": true, "kinetic_energy": "O 76%, Al 22%"}, {"frequency_cm-1": 453, "symmetry": "B1 (∥ a)", "relative_intensity": 0, "raman_active": true, "kinetic_energy": "O 100%"}, {"frequency_cm-1": 478, "symmetry": "A1 (∥ c)", "relative_intensity": 9, "raman_active": true, "kinetic_energy": "Al 54%, O 45%"}, {"frequency_cm-1": 512, "symmetry": "B1 (∥ a)", "relative_intensity": 4, "raman_active": true, "kinetic_energy": "O 92%"}, {"frequency_cm-1": 513, "symmetry": "A2", "relative_intensity": null, "raman_active": true, "kinetic_energy": "O 100%"}, {"frequency_cm-1": 579, "symmetry": "B2 (∥ b)", "relative_intensity": 11, "raman_active": true, "kinetic_energy": "Al 74%, O 26%", "motion": "stretches Al–O"}, {"frequency_cm-1": 596, "symmetry": "B1 (∥ a)", "relative_intensity": 0, "raman_active": true, "kinetic_energy": "O 86%"}, {"frequency_cm-1": 599, "symmetry": "B2 (∥ b)", "relative_intensity": 58, "raman_active": true, "kinetic_energy": "O 94%"}, {"frequency_cm-1": 601, "symmetry": "A1 (∥ c)", "relative_intensity": 96, "raman_active": true, "kinetic_energy": "O 87%"}, {"frequency_cm-1": 601, "symmetry": "A2", "relative_intensity": null, "raman_active": true, "kinetic_energy": "O 90%"}, {"frequency_cm-1": 618, "symmetry": "B2 (∥ b)", "relative_intensity": 41, "raman_active": true, "kinetic_energy": "O 92%"}, {"frequency_cm-1": 623, "symmetry": "A2", "relative_intensity": null, "raman_active": true, "kinetic_energy": "O 97%"}, {"frequency_cm-1": 673, "symmetry": "B2 (∥ b)", "relative_intensity": 27, "raman_active": true, "kinetic_energy": "O 80%, Al 20%", "motion": "stretches Al–O"}, {"frequency_cm-1": 730, "symmetry": "A1 (∥ c)", "relative_intensity": 0, "raman_active": true, "kinetic_energy": "O 78%, Al 21%", "motion": "stretches Al–O"}, {"frequency_cm-1": 748, "symmetry": "A1 (∥ c)", "relative_intensity": 37, "raman_active": true, "kinetic_energy": "O 77%, Al 23%", "motion": "stretches Al–O"}, {"frequency_cm-1": 775, "symmetry": "A2", "relative_intensity": null, "raman_active": true, "kinetic_energy": "O 53%, Al 47%", "motion": "stretches Al–O"}, {"frequency_cm-1": 781, "symmetry": "B2 (∥ b)", "relative_intensity": 11, "raman_active": true, "kinetic_energy": "O 90%", "motion": "stretches Al–O"}, {"frequency_cm-1": 812, "symmetry": "B1 (∥ a)", "relative_intensity": 100, "raman_active": true, "kinetic_energy": "O 51%, Al 49%", "motion": "stretches Al–O"}]}, "structure": {"cell": {"a": 22.528, "b": 5.487, "c": 5.359}, "sites": [["Sr", "8c", 0.1528, 0.0173, 0], ["Y", "4a", 0, 0, 0.0027], ["Cu", "8c", 0.0729, -0.0006, 0.5035], ["Al", "4b", 0.25, 0.5742, 0.9665], ["O", "4b", 0.25, 0.6476, 0.6407], ["O", "8c", 0.0626, 0.2451, 0.249], ["O", "8c", 0.0659, 0.7459, 0.2578], ["O", "8c", 0.1799, 0.0514, 0.5239]], "relaxed_in": "r²SCAN", "starting_structure": "a calculated one from the Materials Project"}, "ground_state": {"method": "r²SCAN", "program": "dft", "energy_above_hull_meV_per_atom": 7, "magnetic_order": "antiferromagnetic"}, "notes_on_the_results": {"notes": ["The second strongest line, at 601 cm⁻¹, is 96% as strong as the strongest, so a small error could make them change places.", "The Born charges, as means over directions and each element's atoms, are 2.54 for Sr, 3.61 for Y, 1.91 for Cu, 2.60 for Al and −2.16 for O. A line's dipole needn't follow from the mean Born charges, since their principal values run from 1.03 to 2.47 for Cu, from 2.18 to 3.18 for Al and from −3.03 to −1.45 for O.", "The remaining notes are on the crystal's structure and ground state.", "Without a U, the gap in r²SCAN of a compound with moments on an open d shell can be several times too narrow."]}, "run_times": {"this_property": ["r²SCAN finite-difference Γ-point phonons with their ground state (26 atoms, 64 k-points, spin-polarised): 42 min on 16 vCPUs (Intel Xeon).", "r²SCAN single point with Berry-phase polarisation, 42 runs (26 atoms, 7×7×7 k-mesh, spin-polarised): 63 s to 6.6 min each on 16 vCPUs, summing to 2.6 h.", "HSE06 single point (26 atoms, 25 k-points, spin-polarised): 2.2 min on 16 vCPUs (Intel Xeon).", "HSE06 DFPT permittivity and Born charges with their ground state (26 atoms, 25 k-points, further k-points of its own for the field's response, spin-polarised): 24 min on 32 vCPUs (Intel Xeon).", "Together these used 66 vCPU-hours."]}}